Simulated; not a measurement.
{"formula": "Ti4Ta2Mo", "space_group": "P-1", "property": "orbital make-up of the electronic states", "method": {"name": "r²SCAN, with Löwdin's projections of the states", "program": "our DFT code", "known_error": "In our tests on 61 crystals, our DFT code and VASP agreed within 0.05 eV on a centre and 1 point on a share nine times in ten, but another choice of orbitals often changes a share by 10 to 60% of itself, and typically moves a centre by 0.1 eV, or by 0.3 for an early metal's d and 0.7 for a metal's p."}, "notes": ["Our DFT code projects the states on free atoms' orbitals, made orthogonal by Löwdin's method, and our own script averages over energy, so counts and shares are approximate.", "A shell's centre is the mean energy of the middle 80% of its filled states, over all its element's atoms, and its marks are the means around their 10% and 90% points. Its count includes its share of the bonds, so a formally empty shell has one too.", "Energies are from the Fermi level, and states are counted down to −17 eV. A shell may have gaps between its marks, so its centre is a mean and needn't be a level. Weight in a distant band can pull a mark far out, and the centre too.", "Densities of states are of both spins, and are converged to about 5%, except beside narrow peaks and in dips. Those at the Fermi level are averaged over about 0.1 eV, so beside a steep edge they take in its tail.", "The rest of the states lies in shells that aren't named, such as most elements' outer s, or in no orbital, as between the atoms. Most metals' empty p shells aren't projected on, so their neighbours' counts and shares take in part of that weight.", "These states are calculated without spin–orbit coupling, which would split Ta 5d."], "values": {"filled_shells": {"Ti 3d": {"electrons_per_atom": 2.9, "centre_eV": -1.28, "lower_mark_eV": -3.0, "upper_mark_eV": -0.2}, "Ta 5d": {"electrons_per_atom": 4.1, "centre_eV": -1.79, "lower_mark_eV": -3.4, "upper_mark_eV": -0.4}, "Mo 4d": {"electrons_per_atom": 5.5, "centre_eV": -2.01, "lower_mark_eV": -3.4, "upper_mark_eV": -0.7}}, "states_at_the_fermi_level_per_eV_per_atom": 1.25, "mean_states_per_eV_per_atom_in_ranges_from_the_fermi_level": {"−1.5 to 0 eV": 1.39, "−0.3 to 0 eV": 1.26, "0 to 0.3 eV": 1.31, "0 to 1.5 eV": 0.94}, "shares_at_the_fermi_level_percent": {"Ti 3d": 60, "Ta 5d": 20, "Mo 4d": 6, "the rest": 14}, "states_at_the_fermi_level_per_eV_per_atom_of_its_element": {"Ti 3d": 1.31, "Ta 5d": 0.87, "Mo 4d": 0.5}}, "structure": {"cell": {"a": 2.869, "b": 6.969, "c": 7.05, "alpha": 117.13, "beta": 98.94, "gamma": 98.64}, "sites": [["Ti", "2i", 0.0798, 0.5895, 0.8602], ["Ti", "2i", 0.2248, 0.1446, 0.7265], ["Ta", "2i", 0.453, 0.721, 0.5774], ["Mo", "1a", 0, 0, 0]], "relaxed_in": "r²SCAN", "starting_structure": "a calculated one from the Alexandria database"}, "ground_state": {"method": "r²SCAN", "program": "our DFT code", "energy_above_hull_meV_per_atom": 76, "magnetic_order": "none"}, "notes_on_the_results": {"notes": ["Within 1.5 eV of the Fermi level the density of states, per eV and atom and averaged over about 0.1 eV, is highest (1.58) at −1.40 eV. It stays above half of that from −1.88 to +0.97 eV, which reaches beyond those 1.5 eV. Within 1.5 eV of the Fermi level it is lowest (0.51) at +1.25 eV."]}, "run_times": {"this_property": ["Our DFT code, r²SCAN single point with density of states (7 atoms, 468 k-points, 2,904-point k-mesh for the density of states): 55 s on 16 vCPUs (Intel Xeon)."]}}